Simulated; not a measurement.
{"formula": "Tl3NbSe4", "space_group": "I-43m", "property": "band gap", "method": {"name": "HSE06, without phonons or spin–orbit coupling, but for the values that name the coupling", "program": "dft", "known_error": "In our tests on 56 compounds of Tl, Pb or Bi, HSE06 without spin–orbit coupling missed the measured gap by 0.5 eV on average, and was usually too wide."}, "notes": ["The change that spin–orbit coupling makes to the gap is from HSE06 made self-consistent with it.", "In our tests on 16 gaps under 4 eV, HSE06 with the coupling was 0.2 eV narrower than measured on average, and it can be 1 eV narrower in an ionic crystal."], "values": {"band_gap_eV": 2.61, "gap_type": "direct", "valence_top_at": "N", "conduction_bottom_at": "N", "least_direct_gap_eV": 2.61, "band_gap_with_spin_orbit_eV": 2.25, "gap_type_with_spin_orbit": "indirect", "least_direct_gap_with_spin_orbit_eV": 2.42}, "structure": {"cell": {"a": 7.858}, "sites": [["Tl", "6b", 0, 0.5, 0.5], ["Nb", "2a", 0, 0, 0], ["Se", "8c", 0.1768, 0.1768, 0.1768]], "relaxed_in": "r²SCAN+rVV10", "starting_structure": "a calculated one from the Materials Project"}, "ground_state": {"method": "r²SCAN+rVV10", "program": "dft", "energy_above_hull_meV_per_atom": 0, "band_gap_eV": 2.18, "band_gap_with_spin_orbit_eV": 1.91, "magnetic_order": "none"}, "run_times": {"this_property": ["HSE06 single point (8 atoms, 32 k-points): 13 s on 16 vCPUs (Intel Xeon).", "HSE06 single point with band energies (8 atoms, 3×3×3 k-mesh, bands at 3 k-points): 25 s on 16 vCPUs (Intel Xeon).", "HSE06+SOC single point with band energies (8 atoms, 3×3×3 k-mesh, bands at 3 k-points): 1.9 min on 16 vCPUs (AMD EPYC).", "Together these used 40 vCPU-minutes."]}}